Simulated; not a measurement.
{"formula": "Y3PtGa3Si2", "space_group": "P-62m", "property": "plasma frequency and Fermi velocity", "method": {"name": "r²SCAN", "program": "The DFT code and BoltzTraP2 26.3.1", "known_error": "In our tests on 28 metals, its plasma frequencies missed the measured ones by 13% in the median and were mostly too high, most of all in the magnets Fe and FeSn, at 1.7 and 2.6 times the measured."}, "notes": ["BoltzTraP2 interpolated the bands from 126 irreducible k-points. The sums over the Fermi surface are at 300 K, without spin–orbit coupling. The plasma frequency is Drude's, unscreened. All electrons are taken to have one mean free path λ, which isn't calculated. Correlations that make electrons heavier are left out."], "structure": {"cell": {"a": 6.904, "c": 4.205}, "sites": [["Y", "3f", 0.4158, 0, 0], ["Pt", "1a", 0, 0, 0], ["Ga", "3g", 0.76, 0, 0.5], ["Si", "2d", "1/3", "2/3", 0.5]], "relaxed_in": "r²SCAN", "starting_structure": "a calculated one from the Alexandria database"}, "values": {"plasma_frequency_eV": 3.47, "rms_fermi_velocity_1e5_m_per_s": 4.72, "resistivity_times_mean_free_path_1e-16_ohm_m2": 20.8, "lowest_plasma_frequency_eV": 3.21, "highest_plasma_frequency_eV": 3.59, "resistivity_times_mean_free_path_along_best_axis_1e-16_ohm_m2": 20.0, "resistivity_times_mean_free_path_along_worst_axis_1e-16_ohm_m2": 22.6}, "ground_state": {"method": "r²SCAN", "program": "dft", "energy_above_hull_meV_per_atom": 102, "magnetic_order": "none"}, "notes_on_the_results": {"notes": ["The plasma frequency is 3.59 eV in the ab plane and 3.21 along c, with a root mean square of 3.47. On their own k-mesh, these sums have 0.40 states per eV and atom at the Fermi level.", "The resistivity times λ is 20.0 × 10⁻¹⁶ Ω m² in the ab plane and 22.6 along c, with a harmonic mean of 20.8."]}, "run_times": {"this_property": ["r²SCAN single point with band energies (9 atoms, 360 k-points, bands at 48 k-points): 23 s on 4 vCPUs (AMD EPYC).", "r²SCAN single point with band energies, 2 runs (9 atoms, 360 k-points): 10 s (bands at 126 k-points) and 15 s (bands at 320 k-points) on 16 vCPUs (AMD EPYC).", "BoltzTraP2, band interpolation and Boltzmann transport, 2 runs (9 atoms, 5 bands): 4 s (48 irreducible k-points) and 5 s (126 irreducible k-points) on 4 vCPUs (AMD EPYC).", "Together these used 8.8 vCPU-minutes."]}}